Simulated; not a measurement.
{"formula": "CoFe2Se4", "space_group": "C2/m", "property": "dilute substitutional solute", "of": {"solute": "Mo"}, "method": {"name": "r²SCAN supercell, relaxed in a fixed cell and corrected for its strain", "program": "dft", "known_error": "In pure non-magnetic metals, plain r²SCAN missed 22 measured heats of solution by 0.13 eV on average and up to 0.5, 32 changes of volume by 0.6 Å³ and up to 3.8, with transition metals' the worst, and 18 bindings with a vacancy by 0.07 eV and up to 0.2, and all three heats at saturation were 0.3 to 0.7 eV too high; no compound was checked; no magnet was checked in this functional."}, "notes": ["One atom of Mo took the place of one of Fe or Co or Se in an antiferromagnetic supercell of 56 atoms that repeats every 10.5 Å, and the atoms were relaxed in the fixed cell. Each of four unlike sites was calculated.", "An element's sites are numbered in the order in which the structure lists them.", "The remaining notes are on the crystal's structure and ground state.", "Without a U, r²SCAN can turn an insulating sulfide or selenide with moments into a metal, as r²SCAN did GaV₄S₈ in our tests, though most such metals had no gap in HSE06 either.", "r²SCAN can give a metal moments that are too large, or that the real one lacks, and can choose the wrong order."], "caution": "The crystal's structure or ground state is in some doubt; see the notes after the results.", "structure": {"cell": {"a": 14.817, "b": 3.375, "c": 7.089, "beta": 129.01}, "sites": [["Co", "2a", 0, 0, 0], ["Fe", "4i", 0.2281, 0, 0.3084], ["Se", "4i", 0.1222, 0, 0.4727], ["Se", "4i", 0.3797, 0, 0.0141]], "relaxed_in": "r²SCAN", "starting_structure": "a calculated one from the Materials Project"}, "values": {"replaces": "Fe", "heat_of_solution_from_its_element_eV": -0.91, "chemical_potential_of_the_replaced_atom_for_that_heat_from_its_element_eV": -0.56, "heat_of_solution_at_saturation_eV": 0.69, "change_of_volume_Å3_per_solute_atom": 3.3, "solute_moment_μB": 0.3}, "ground_state": {"method": "r²SCAN", "program": "dft", "energy_above_hull_meV_per_atom": 99, "magnetic_order": "antiferromagnetic"}, "notes_on_the_results": {"notes": ["Its heat of solution on Fe is −0.91 eV, counted from bcc Mo (space group Im-3m), so dissolving it gives off heat. By these energies the host lies above a mixture of other phases, and so can't grow in equilibrium. The conditions that those would set stand in for its growth, with a chemical potential, counted from the element at 0 K, of −0.56 eV for Fe. The heat would be −0.60 eV on Co, 2.35 eV on Se1 and 2.48 eV on Se2. At saturation the heat on Fe is 0.69 eV, with chemical potentials, counted from the elements at 0 K, of −1.59 eV for Mo and −0.56 eV for Fe, in equilibrium with solid Co₃Se₄ from the Materials Project, solid CoSe₂ from the Materials Project, solid Fe₄Se₅ from our own calculations and solid MoSe₂ from the Materials Project. That heat depends on how stable solid Fe₄Se₅ really is, for which only a predicted structure was used. The higher the heat at saturation, the less dissolves. The host lies 99 meV per atom above its competing phases of other formulas, and is taken as level with them for the chemical potentials, which is a convention: setting them by the host and some of those phases could move a heat by many times that much.", "With the Mo on Fe, relaxing moves the nearest atoms: 5 Se by between 0.08 Å inwards and 0.19 Å outwards; 1 Co by 0.09 Å outwards. The Mo ends 0.17 Å off the site, and as nearest neighbours has 5 Se at 2.42 to 2.56 Å, 1 Fe at 2.74 Å and 1 Co at 2.75 Å. By the cell's stress and the host's bulk modulus, each atom of Mo would swell the crystal by 3.3 Å³, or 17% of a mean atom's volume. The Mo has a moment of 0.30 μB. A real solute's may fluctuate or be screened, which this calculation can't show, and its size and heat depend on it. The cell has a net moment of 2.57 μB, against the solute's.", "On Co the Mo would change the volume by +7.2 Å³, has a moment of 0.97 μB, and has 6 Se at 2.58 to 2.62 Å and 2 Fe at 2.70 Å. On Se1 it would change the volume by +6.4 Å³, ends 0.72 Å off the site, has a moment of 1.06 μB, and has 2 Fe at 2.50 to 2.66 Å, 1 Co at 2.53 Å and 4 Se at 2.54 to 2.99 Å. On Se2 it would change the volume by +22.4 Å³, ends 1.39 Å off the site, has a moment of 0.44 μB, and has 5 Se at 2.44 to 2.63 Å, 2 Co at 2.59 to 2.67 Å and 1 Fe at 2.80 Å.", "No site between the atoms was calculated. Each cell was relaxed again after the Mo had been pushed 0.3 Å off its place, so that no symmetry could hold it. That lowered the cell's energy by 0.34 eV for the lone Mo on Se2, and the results above are for that form. A lower form may still have been missed. Zero-point motion and the entropy of vibrations are left out.", "The remaining notes are on the crystal's structure and ground state.", "The crystal's relaxation moved far from the starting structure.", "Another structure of this formula, one from the Materials Project in space group Cm, lies 8 meV per atom below the crystal.", "In its magnetic order, a distortion strains the crystal by up to 0.3% and shifts atoms by up to 0.03 Å, which is averaged out in the structure that is given."]}, "run_times": {"this_property": ["Choice of a supercell: 2 s on 16 vCPUs (AMD EPYC).", "r²SCAN single point, 18 runs (spin-polarised): from 89 s (56 atoms, 18 k-points) to 47 min (56 atoms, 150 k-points) on 16 vCPUs, summing to 2.5 h.", "r²SCAN relaxation in a fixed cell, 13 runs (56 atoms, 18 k-points, spin-polarised): from 1.9 min (5 steps) to 20 min (23 steps) on 16 vCPUs, summing to 82 min.", "Together these used 62 vCPU-hours.", "Its runs, timed or not, include those on the perfect crystal, but not any shared ones behind its elements' energies and its competing phases."]}}